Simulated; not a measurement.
{"formula": "Li2CrTiS4", "space_group": "P2/m", "property": "magnetocrystalline anisotropy and orbital moments", "method": {"name": "r²SCAN with spin–orbit coupling, in the projected form, by second variation, summed by tetrahedra", "program": "dft", "known_error": "On 20 ferromagnetic metals in our tests, given their measured structures and orders, it had the measured easy direction for 16 and the anisotropy constant within a factor of two for 10, but another order can reverse its sign. r²SCAN has no unique form for spins that can tilt. On 60 random magnets with small cells, in the DFT code but with smearing, older PAW data and coarser k-meshes, the spin–orbit part in its multicollinear form, which we trust less, differed from the projected form's by a median of 21%, and had the other sign for 6. In the projected form, second variation came within 10% of self-consistent runs for 56 of the 58 of those that had both."}, "notes": ["These values belong to the calculated collinear order, which may well not be the real one, and another order would have others.", "In the calculated order, spins are opposed in all of the Cr–Ti pairs at 3.50 Å and in none of the Cr–Cr pairs at 3.51 Å. The real crystal's pattern can be another.", "The anisotropy is for 0 K, and includes the dipolar energy. We haven't tested the orbital moments against measurements.", "The remaining notes are on the crystal's structure and ground state.", "Without a U, r²SCAN can turn an insulating sulfide or selenide with moments into a metal, as r²SCAN did GaV₄S₈ in our tests, though most such metals had no gap in HSE06 either.", "r²SCAN can give a metal moments that are too large, or that the real one lacks, and can choose the wrong order."], "caution": "The crystal's structure or ground state is in some doubt; see the notes after the results.", "structure": {"cell": {"a": 6.049, "b": 3.508, "c": 6.372, "beta": 108.58}, "sites": [["Li", "1a", 0, 0, 0], ["Li", "1e", 0.5, 0.5, 0], ["Cr", "1f", 0, 0.5, 0.5], ["Ti", "1g", 0.5, 0, 0.5], ["S", "2m", 0.2356, 0, 0.7276], ["S", "2n", 0.2502, 0.5, 0.2672]], "relaxed_in": "r²SCAN", "starting_structure": "a calculated one, made by putting other elements into a structure from the Materials Project or the Crystallography Open Database and relaxing it with the learned potential PET-OMat"}, "values": {"anisotropy_constant_MJ_per_m3": 0.0086, "anisotropy_energy_meV_per_magnetic_atom": 0.0034, "easy_axis": "[0.45 0 1]", "hard_axis": "[1 0 −0.12]", "direction_is_clear_of_the_k_point_error": true, "spin_magnetisation_T": 0.18, "orbital_moments_μB": {"spins along [0.45 0 1]": {"Cr": -0.016, "Ti": -0.02}, "spins along b": {"Cr": -0.016, "Ti": -0.012}}}, "ground_state": {"method": "r²SCAN", "program": "dft", "energy_above_hull_meV_per_atom": 30, "magnetic_order": "ferrimagnetic", "kind_of_order_is_decided_in_this_method": false}, "notes_on_the_results": {"notes": ["Spin–orbit coupling is added to the collinear state by second variation. In r²SCAN the spin moments within atomic spheres are Cr 2.65, Ti −0.69 μB. The magnetic atoms are taken to be those of Cr and Ti.", "The easiest direction is [0.45 0 1]. Spins along b cost 0.0034 meV per magnetic atom more, and along [1 0 −0.12], the hardest, 0.0065. The barrier between the first two is K = 0.0086 MJ/m³, to within about 0.0035 from the k-points and how they are summed.", "In meV per magnetic atom, the energy along b less that along [0.45 0 1] is made of +0.0113 from spin–orbit coupling in second variation with smearing, +0.0028 from removing the smearing and −0.0107 from the dipolar fields between the atoms (without a sample's shape). Half the change in each element's spin–orbit energy is Li +0.0000, Cr −0.0023, Ti +0.0094, S +0.0039. That splits what two elements cause together equally between them, and would add up to the first part if second order were exact.", "Orbital moments are means over a site's atoms, projected on orthogonalised (Löwdin) atomic orbitals, in second variation, and positive where parallel to the atom's spin.", "The anisotropy field 2|K|/M would be 0.119 T and the hardness 0.57, but no field, magnetic hardness or energy product is given as a value where μ₀M is under 0.2 T.", "The dipolar part is summed over the spin density of the run without spin–orbit coupling. It leaves out each atom's field on itself, taking an atom to be all the points that lie nearest to it. With touching spheres as the atoms, it would be −0.0108 meV per magnetic atom, in place of −0.0107.", "In its projected form, r²SCAN sees the spin density only along the direction that is being tested, so a tilt of the spins away from that direction has no exchange field.", "The finest k-mesh has 2,304 points. The directions' energies are summed on it by tetrahedra, which have no smearing but converge more slowly with the k-mesh. The density, the spin and orbital moments and the elements' shares have a Gaussian smearing of 0.1 eV. The PAW data and the cutoff, of 528 eV, are the defaults of the DFT code.", "The remaining notes are on the crystal's structure and ground state.", "The magnetic order is undecided, since the lowest states are too close to rank with confidence.", "Against the structure on which the magnetic orders were first compared, the lowest one's relaxation strains the crystal by up to 1.6%."]}, "run_times": {"this_property": ["r²SCAN single point (8 atoms, 288 k-points, spin-polarised): 59 s on 4 vCPUs (Intel Xeon).", "NumPy and SciPy, dipolar sum over the spin density: 6 s on 4 vCPUs (Intel Xeon).", "r²SCAN single point with force-theorem magnetic anisotropy, continued from the converged state (8 atoms, 288 k-points, 2,304-point k-mesh for the non-self-consistent bands, spin-polarised): 5.1 min on 4 vCPUs (Intel Xeon).", "Together these used 25 vCPU-minutes."]}}